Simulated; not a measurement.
{"formula": "Y2Pt4Ga3Si", "space_group": "P-4m2", "property": "Bader charges", "method": {"name": "r²SCAN, with Bader's analysis of the density", "program": "our DFT code", "known_error": "In our tests on over 100 crystals, our DFT code's and VASP's mean charges of an element differed by 0.01 e in the median, and by about 0.3 e at most, in perchlorates, where our DFT code's match a calculation with all the electrons."}, "notes": ["Sites are numbered by element in the order of the structure's list, and are given only where an element's atoms differ by 0.05 e or more.", "A Bader charge is not an oxidation state: in a salt it's usually smaller, and in an alloy it also counts how the atoms share the space.", "Our own script averages the atoms' charges, and gives any maximum of the density on a bond between two like atoms of a non-metal or metalloid to those atoms.", "Electrons between the atoms, as in an electride, count as an atom's unless the density has a maximum there.", "The values leave out spin–orbit coupling."], "values": {"mean_charges_e": {"Y": 1.84, "Pt": -1.44, "Ga": 0.46, "Si": 0.7}, "charges_of_unlike_sites_e": {"Pt1": -0.98, "Pt2": -0.99, "Pt3": -1.9, "Ga1": 0.57, "Ga2": 0.41}, "mean_basin_volumes_Å3": {"Y": 15.4, "Pt": 23.9, "Ga": 13.4, "Si": 13.0}}, "structure": {"cell": {"a": 4.144, "c": 10.465}, "sites": [["Y", "2g", 0, 0.5, 0.2584], ["Pt", "1a", 0, 0, 0], ["Pt", "1b", 0.5, 0.5, 0], ["Pt", "2g", 0, 0.5, 0.6286], ["Ga", "1c", 0.5, 0.5, 0.5], ["Ga", "2g", 0, 0.5, 0.8625], ["Si", "1d", 0, 0, 0.5]], "relaxed_in": "r²SCAN", "starting_structure": "a calculated one from the Alexandria database"}, "ground_state": {"method": "r²SCAN", "program": "our DFT code", "energy_above_hull_meV_per_atom": 33, "magnetic_order": "none"}, "run_times": {"this_property": ["Our DFT code, r²SCAN single point with Bader charges (10 atoms, 486 k-points): 36 s on 4 vCPUs (AMD EPYC)."]}}